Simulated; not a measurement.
{"formula": "CaRhAs2", "space_group": "I4/mmm", "property": "electric field gradients and quadrupole couplings", "method": {"name": "r²SCAN", "program": "dft", "known_error": "In our tests on 74 crystals, 83 quadrupole couplings of various elements lay typically 10% from the measured ones, and within 25% four times in five, though small ones can be far off."}, "notes": ["The gradients are for atoms at rest. Vzz is the tensor's principal value of largest size. A coupling is the size of eQVzz/h, for the isotope's tabulated quadrupole moment Q (Stone, IAEA, INDC(NDS)-0833, 2021). A site's number counts its element's sites in the structure's order."], "caution": "Some of these results are doubtful; see the notes after them.", "structure": {"cell": {"a": 4.008, "c": 19.992}, "sites": [["Ca", "4e", 0, 0, 0.1112], ["Rh", "4d", 0, 0.5, 0.25], ["As", "4c", 0, 0.5, 0], ["As", "4e", 0, 0, 0.3205]], "relaxed_in": "r²SCAN", "starting_structure": "a calculated one from the Alexandria database"}, "values": {"sites": {"Ca": {"Vzz_1e21_V_per_m2": -0.84, "asymmetry": 0.0, "isotope": "43Ca", "quadrupole_coupling_size_MHz": 0.831, "highest_NQR_line_MHz": 0.178}, "Rh": {"Vzz_1e21_V_per_m2": 1.4, "asymmetry": 0.0}, "As1": {"Vzz_1e21_V_per_m2": -32.9, "asymmetry": 0.33, "Vzz_axis": "along c", "isotope": "75As", "quadrupole_coupling_size_MHz": 248, "highest_NQR_line_MHz": 126}, "As2": {"Vzz_1e21_V_per_m2": -4.56, "asymmetry": 0.0, "Vzz_axis": "along c", "isotope": "75As", "quadrupole_coupling_size_MHz": 34.3, "highest_NQR_line_MHz": 17.1}}}, "ground_state": {"method": "r²SCAN", "program": "dft", "energy_above_hull_meV_per_atom": 70, "magnetic_order": "none"}, "notes_on_the_results": {"notes": ["By Löwdin's projections, As1's p orbital along the axis of Vzz holds 1.52 electrons, and the two across it 1.01 each on average; As2's p orbital along the axis of Vzz holds 1.22 electrons, and the two across it 1.19 each on average. These counts move charge from anions to cations, so they compare only between sites with like neighbours, and to about 0.03 electron. In our tests such counts followed large changes of a gradient, but not always those of about 10%.", "At Ca and Rh, a coarser mesh of k-points may change the gradient by up to a quarter, or by 0.04 × 10²¹ V/m² where it is small.", "The remaining notes are on the crystal's structure and ground state.", "Another structure of this formula, one from Alexandria in space group Pnma, lies 17 meV per atom below the crystal."]}, "run_times": {"this_property": ["r²SCAN single point with electric field gradients (8 atoms, 2,700 k-points): 8 s on 16 vCPUs (AMD EPYC).", "r²SCAN single point with electric field gradients (8 atoms, 1,152 k-points): 42 s on 4 vCPUs (Intel Xeon).", "r²SCAN single point (8 atoms, 576 k-points): 29 s on 4 vCPUs (Intel Xeon).", "Together these used 6.9 vCPU-minutes."]}}